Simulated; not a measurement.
{"formula": "KCuZrSe3", "space_group": "Cmcm", "property": "point defect", "of": {"defect": "Se vacancy", "site": ["Se", "8f", 0, 0.3765, 0.5541]}, "method": {"name": "HSE06 supercell at one k-point, with the atoms held where r²SCAN left them after a search in PBEsol, and corrected for its size", "program": "VASP 6.6.1, with our DFT code for the band gap and the permittivities, and pydefect 0.10.1 for the correction", "known_error": "Seven anion vacancies' levels were 0.5 eV from measured ones on average."}, "notes": ["The remaining notes are on the crystal's structure and ground state.", "r²SCAN puts Cu's and Ag's filled d levels too high, so such a compound's gap is typically 0.6 to 1.1 eV too narrow, and can close."], "caution": "Some of these results are doubtful; see the notes after them.", "structure": {"cell": {"a": 3.898, "b": 14.682, "c": 10.206}, "sites": [["K", "4c", 0, 0.2519, 0.25], ["Cu", "4c", 0, 0.5328, 0.25], ["Zr", "4a", 0, 0, 0], ["Se", "4c", 0, 0.9328, 0.25], ["Se", "8f", 0, 0.3765, 0.5541]], "relaxed_in": "r²SCAN", "starting_structure": "a calculated one from the Materials Project"}, "values": {"host_band_gap_eV": 1.01}, "ground_state": {"method": "r²SCAN", "program": "our DFT code", "energy_above_hull_meV_per_atom": 0, "magnetic_order": "none"}, "notes_on_the_results": {"notes": ["Charges from +2 to 0 were calculated, in a supercell of 60 atoms whose images lie 10.2 Å apart. There, at one mean-value k-point, away from Γ, VASP relaxed seven defect structures with PBEsol, and then, with r²SCAN, the best at each charge that the defect held. A relaxation stops, often at its first step in the second functional, once it is predicted to gain under 4 meV more in the first or 8 meV in the second, and that gain is counted. One that runs out of steps may have up to 50 meV left. The size correction (after Kumagai and Oba) uses a static permittivity of 8 to 137 by axis, from our DFT code's perturbation theory with r²SCAN. That functional gives this crystal a direct gap of only 0.51 eV, so the permittivity is a rough one, from a coarse k-mesh that avoids the points of high symmetry. Of two sites it is on the one that is lowest at a charge of +2, by 0.40 eV in PBEsol. Its other charges were started only there, and on another site its levels may differ.", "VASP then ran HSE06 on three of the defect's structures and on the perfect cell, with the atoms held. Those are the states that were stable in r²SCAN or might become so, and the hybrid hasn't tested any other charge. The valence-band top is the perfect cell's highest level, moved by r²SCAN's step from its k-point to the true top, and the gap of 1.0 eV is HSE06's by our DFT code.", "As the Fermi level rises through the gap, the defect's charge seems to go from +2 to +1, then 0. (+2/+1) isn't settled: at a charge of +1, the study in r²SCAN, with self-interaction taken out, traps its electron, and the hybrid binds it less than that study does, and by under 0.6 eV if at all, on a structure from that study. (+1/0) isn't settled: at a charge of +1, the study in r²SCAN, with self-interaction taken out, traps its electron, and the hybrid binds it less than that study does, and by under 0.6 eV if at all, on a structure from that study. It isn't known whether the defect can turn negative.", "Counting from the valence-band top, the study from r²SCAN's energies, in the same gap, has (+2/+1) at 0.70 eV; (+1/0) not settled. That study's energy at a charge of +1 isn't plain r²SCAN's, whose self-interaction tends to spread a carrier. The trapped electron's energy is taken from its orbital, as calculated in the same structure without that carrier. Not all of that study's levels are settled.", "At a charge of +2, its nearest Cu (at first 2.40 Å away) moves about 0.7 Å outwards, and its 2 nearest Zr (at first 2.72 Å away) move about 0.45 Å outwards.", "With self-interaction taken out, the study in r²SCAN traps an electron 0.32 eV from the conduction-band bottom, at a charge of +1. Methods can differ by half an eV or more on such a carrier, even on one structure.", "These further numbers aren't settled. A state at a charge of +1 isn't counted, since a carrier is bound less than in r²SCAN with its self-interaction taken out. If it is counted, then by HSE06's own states, at +2, +1 and 0, (+2/+1) lies 0.17 eV below the conduction-band bottom, and (+1/0) lies 0.09 eV inside the conduction band. The energy of so spread an electron depends on the cell. At its one k-point, the perfect crystal's lowest empty level lies 0.12 eV above the conduction-band bottom, and the electron gains up to 0.09 eV by exchange with itself."]}, "run_times": {"this_property": ["Our DFT code, r²SCAN single point (12 atoms, 48 k-points): 15 s on 4 vCPUs (Intel Xeon Platinum 8488C).", "Our DFT code, HSE06 single point with band energies (12 atoms, 81 k-points, bands at 3 k-points): 5.0 min on 16 vCPUs (Intel Xeon).", "Our DFT code, r²SCAN single point with band energies (12 atoms, 81 k-points, bands at 4 k-points): 9 s on 4 vCPUs (AMD EPYC).", "Our DFT code, r²SCAN DFPT permittivity and Born charges with their ground state (12 atoms, 48 k-points): 2.6 min on 16 vCPUs (AMD EPYC).", "Our DFT code, r²SCAN DFPT Γ-point phonons with their ground state (12 atoms, 48 k-points): 41 min on 16 vCPUs (Intel Xeon).", "pydefect, finite-size charge corrections, 11 runs: 2 to 11 s each on 4 vCPUs (AMD EPYC), summing to 35 s.", "Its runs, timed or not, include those on the perfect crystal, and the semilocal search for the defect's structures."]}}